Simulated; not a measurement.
{"formula": "SrLaMg2Co", "space_group": "P4/mmm", "property": "relaxed structure and formation energy", "method": {"name": "r²SCAN", "program": "dft", "known_error": "On magnetic metals in our tests, it missed measured formation enthalpies by 0.08 eV per atom and volumes by 2% on average. Its competing phases and elements may have used any of our builds. Put on one zero, their energies agreed within 0.13 meV per atom in nine of ten, but about one magnetic run in fifty ended in another state."}, "notes": ["A learned potential took the relaxation's first steps, and DFT finished it. No distortion of lower symmetry was looked for, except any that an order of spins or orbitals brings, so the crystal may be unstable against one.", "The hull is built from a list of measured and predicted phases of these elements, in the same method. Most of those were relaxed by a learned potential and then loosely by DFT, which in a few left the potential's cell as it was.", "In our tests the cohesive energies of 22 transition metals missed by 0.4 eV per atom on average, and a compound carries its elements' errors in proportion.", "The states at the Fermi level are averaged over about 0.1 eV.", "Our list of phases has no other structure of this formula, so none was compared.", "r²SCAN puts the magnetic metals Cr, Fe and Co too low in energy beside many of their compounds, so one that has been made can seem unstable, most of all where that element is among its competing phases. In our tests, the formation energies of CoSb, Co₂P, Zr₂Co, HfCo₂, FeGe, FeSi and Cr₃Si lay about 0.1 to 0.2 eV per atom above measured ones, but those of Pt's alloys with Cr or Fe (CrPt₃, FePt, FePt₃ and Fe₃Pt) lay about as far below.", "r²SCAN can give a metal moments that are too large, or that the real one lacks, and can choose the wrong order."], "structure": {"cell": {"a": 5.33, "c": 4.984}, "sites": [["Sr", "1a", 0, 0, 0], ["La", "1c", 0.5, 0.5, 0], ["Mg", "2e", 0, 0.5, 0.5], ["Co", "1d", 0.5, 0.5, 0.5]], "relaxed_in": "r²SCAN", "before_relaxation": {"source": "a calculated one from the Alexandria database", "space_group": "P4/mmm", "cell": {"a": 5.319, "c": 4.979}, "sites": [["Sr", "1a", 0, 0, 0], ["La", "1c", 0.5, 0.5, 0], ["Mg", "2e", 0, 0.5, 0.5], ["Co", "1d", 0.5, 0.5, 0.5]]}}, "values": {"formation_energy_eV_per_atom": 0.003, "energy_above_hull_meV_per_atom": 98, "cohesive_energy_eV_per_atom": 2.77, "band_gap_eV": 0.0, "states_at_fermi_level_per_eV_per_atom": 0.52, "unenhanced_sommerfeld_coefficient_mJ_per_K2_per_mol_of_atoms": 1.22, "density_g_per_cm3": 3.92, "volume_Å3_per_atom": 28.32, "magnetic_order": "antiferromagnetic", "kind_of_order_is_decided_in_this_method": true, "net_moment_μB_per_formula_unit": 0.0, "dimensions_of_bonding": 3, "is_polar": false, "nearest_neighbours_Å": {"La–Co": 2.49, "Mg–Co": 2.67, "Sr–Mg": 3.65}, "neighbours": {"Sr": "8 Mg at 3.65 Å and 4 La at 3.77 Å [cuboctahedron]", "La": "2 Co at 2.49 Å (180° apart), 8 Mg at 3.65 Å and 4 Sr at 3.77 Å", "Mg": "2 Co at 2.67 Å (180° apart), 4 Sr at 3.65 Å and 4 La at 3.65 Å", "Co": "2 La at 2.49 Å and 4 Mg at 2.67 Å"}, "shortest_distances_of_other_pairs_Å": {"Mg–Mg": 3.77}, "lowest_mixture_of_other_formulas": [{"formula": "SrMg2", "space_group": "P6_3/mmc", "share_of_atoms": 0.6, "formation_energy_eV_per_atom": -0.111, "structure_is_from": "the Materials Project"}, {"formula": "LaCo", "space_group": "P6_3/mmc", "share_of_atoms": 0.4, "formation_energy_eV_per_atom": -0.07, "structure_is_from": "our own calculations"}], "energy_above_that_mixture_meV_per_atom": 98}, "notes_on_the_results": {"notes": ["The formation energy is relative to fcc Sr (ferromagnetic in r²SCAN, unlike the real metal; the moments lower that metal by about 8 meV per Sr atom), double hcp La, hcp Mg and ferromagnetic fcc Co (lower in r²SCAN than its usual form)."]}, "run_times": {"relaxation_and_ground_state": ["The learned potential PET-OMat, first guess at the structure, which DFT may not use (5 atoms): 8 s on 4 vCPUs (AMD EPYC).", "r²SCAN single point, 11 runs: from 7 s (5 atoms, 320 k-points, light settings) to 24 s (5 atoms, 686 k-points, spin-polarised) on 4 vCPUs (AMD EPYC), summing to 2.6 min.", "r²SCAN single point, 2 runs (10 atoms, spin-polarised): 9 s (192 k-points, light settings) and 13 s (7×7×7 k-mesh) on 16 vCPUs (AMD EPYC).", "r²SCAN relaxation (5 atoms, 250 k-points, spin-polarised, 5 steps): 21 s on 4 vCPUs (AMD EPYC).", "r²SCAN relaxation (10 atoms, 5×5×5 k-mesh, spin-polarised, 5 steps): 15 s on 16 vCPUs (AMD EPYC).", "r²SCAN single point with band energies (10 atoms, 7×7×7 k-mesh, bands at 94 k-points, spin-polarised): 26 s on 16 vCPUs (AMD EPYC).", "Together these used 29 vCPU-minutes."]}}